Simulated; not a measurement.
{"formula": "Tl2SeCl6", "space_group": "Fm-3m", "property": "refractive index and optical absorption", "method": {"name": "r²SCAN+rVV10 by independent particles, moved to HSE06's gap, without excitons, local fields, phonons or spin–orbit coupling", "program": "dft", "known_error": "In our tests on 54 crystals with direct gaps over 1.2 eV, it missed the refractive index measured below the gap by 3% on average, while Abbe numbers were about a quarter too high, and absorption near the edge was often only half the measured."}, "notes": ["The onsets share the error of HSE06's gap. In our tests on 150 semiconductors to which it gave 1 to 4 eV, HSE06 missed the measured gap by 0.3 eV on average, and was up to about 1 eV too narrow in ionic ones.", "In our tests on five halides of Tl or Pb, HSE06's gap with the coupling was 0.4 to 1.0 eV narrower than the measured one.", "The remaining notes are on the crystal's structure and ground state.", "Without spin–orbit coupling, the gap in r²SCAN+rVV10 of a halide of Tl or Pb is typically about 10% too narrow."], "values": {"refractive_index_at_long_wavelengths": 2.32, "electronic_permittivity": 5.38, "refractive_index_at_589_nm": 2.47, "abbe_number": 10, "onset_of_direct_absorption_at_1_per_μm_eV": 3.28, "onset_above_band_gap_eV": 0.23, "onset_of_direct_absorption_at_10_per_μm_eV": 3.36, "direct_absorption_at_589_nm_per_μm": 0, "efficiency_of_an_ideal_solar_cell_0.5_μm_thick_by_direct_absorption_percent": 2.2}, "structure": {"cell": {"a": 9.779}, "sites": [["Tl", "8c", 0.25, 0.25, 0.25], ["Se", "4a", 0, 0, 0], ["Cl", "24e", 0.2462, 0, 0]], "relaxed_in": "r²SCAN+rVV10", "starting_structure": "a calculated one from the Alexandria database"}, "ground_state": {"method": "r²SCAN+rVV10", "program": "dft", "energy_above_hull_meV_per_atom": 0, "magnetic_order": "none"}, "notes_on_the_results": {"notes": ["Every transition is moved up by 0.58 eV, which makes the least direct gap 3.28 eV, as in HSE06. The band gap in HSE06 is 3.05 eV, and without phonons nothing is absorbed between the two.", "The transition across r²SCAN+rVV10's least direct gap, at L, is allowed: its Kane energy 2|p|²/m is 1.25 eV, as a mean over polarisations.", "Up to 10 eV, the mean ε₂, smoothed by 0.1 eV, has peaks of 10 at 4.2 eV, 7.4 at 5.3 eV and 8.0 at 6.6 eV.", "Sunlight (AM1.5G) offers 1.6 mA/cm² above the band gap of 3.05 eV, of which a film 500 nm thick on a mirror, with no reflection at its front, absorbs 0.9 by direct transitions. With only the radiative loss of a perfect absorber with that gap, a film's efficiency would be 2.2%."]}, "run_times": {"this_property": ["HSE06 single point with band energies (9 atoms, 4×4×4 k-mesh, bands at 1 k-point): 7 s on 16 vCPUs (AMD EPYC).", "r²SCAN+rVV10 single point with independent-particle optics (9 atoms, 4×4×4 k-mesh, 85 bands, k·p interpolation between the k-points): 30 s on 4 vCPUs (Intel Xeon).", "r²SCAN+rVV10 single point with independent-particle optics (9 atoms, 4×4×4 k-mesh, 1 k-point for the optics, 19 empty bands): 20 s on 4 vCPUs (Intel Xeon).", "Together these used 5.2 vCPU-minutes."]}}